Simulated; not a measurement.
{"film": "amorphous In–Ga–Zn oxide (In:Ga:Zn = 2:1:2)", "defect": "one added H", "method": "Plane-wave PAW DFT in VASP 6.6.1, with the potentials In_d, Ga_d_GW, Zn, O and H, at 450 eV, in a periodic amorphous cell of about 72 metal atoms, made self-consistent at the one k-point (¼, ¼, ¼). Each run begins with a rough one in PBEsol, which in a charged cell gives a BRMIX warning, as it starts from neutral atoms. Every run is a single point at a structure that r²SCAN relaxed in our DFT code, in a cell that a learned potential had quenched. A defect's structure is a minimum from a search about one site. It needn't be the lowest there, nor its charge the stable one. The cell has one defect for about 100 O, and a uniform background cancels any charge. Its O are matched to the perfect film's by the least movement, which also names any vacant site, and a distance from the defect is from the nearest of that site and its H. r²SCAN and LAK are meta-GGAs, and HSE06 is a screened hybrid. A quadrupole coupling, as NMR sees it, is C_Q = eQV_zz/h, where V_zz is the largest principal value in size of the electric field gradient at the nucleus, with the atoms at rest and no spin. η is that tensor's asymmetry, from 0 to 1, and near 1 the sign of C_Q means little. Q is 2.85783 for ²H, −25.58 for ¹⁷O, 772 for ¹¹⁵In, 107 for ⁷¹Ga and 122 for ⁶⁷Zn, in mb (Pyykkö, Mol. Phys. 116, 1328, 2018), the last good to 8%. The cores are frozen, so their polarisation is left out. The atoms described are any H, any hydroxyl's O, the nearest metal to any H on metal and, where electrons are trapped, the nearby metal or pair of metals whose spheres gain most s electrons in r²SCAN. Beside an H, those must also match the metals that hold the electrons in our DFT code. If that leaves no O or no metal, the most changed one is added, which is that within 4 Å whose 1s level the defect moves most, up or down. In, Ga and Zn count as bonded to O within 2.65, 2.35 and 2.5 Å, and to H within 2.45, 2.2 and 2.25, and H to O within 1.3.", "film's_making": "The film is modelled by 7 cubic, periodic and stoichiometric cells of 161 atoms, with no surface and no hydrogen of their own. A learned potential cooled each from a melt, at 10 K/ps from 1,900 to 700 K, at no pressure. 1 more of this film's cells was dropped for beginning to crystallise. r²SCAN relaxed the cells to zero pressure, though a cube keeps a shear stress of about 1 GPa, and aged them: it put a vacancy (neutral, and +2) or a proton at each O, or a hydride beside each metal atom, relaxed, undid that and relaxed again, and kept any form that was over 0.04 eV lower with no O–O or metal–metal bond. A wider search can still find lower ones. A sputtered or ALD film isn't made so, and its structure may differ.", "known_errors": "Against PySCF's r²SCAN with all electrons in 11 small molecules, the gradients at In, Ga and Zn were on average 10 to 12% too small with the usual potentials, and 2 to 4% with semicore ones, which free the next s and p shells. With either they were about 4% too small at O, and 3% too large at H. In four cells of amorphous InGaZnO₄, semicore potentials raised In's by 10%, Ga's by 9% and Zn's by 4%. No value here is corrected for that. In five defects' cells with the usual potentials, a cutoff of 600 eV or four k-points moved an element's in r²SCAN by under 1% on average. No larger cell was tried, and no second code has repeated a film.", "lab_check": "Against seven measured couplings of Zn, Ga and O in crystalline oxides and hydroxides, r²SCAN's median miss was 20%, which misses our bar of 15%, LAK's 20% and HSE06's 18%. r²SCAN's were 20 to 26% too small at three Ga, 43% at the one Zn, and up to 17% too large at three O. With semicore potentials, which we tried afterwards, its median miss was 18%. We found none at In or H, or in a film.", "series": "Quadrupole couplings: added H atoms in amorphous In–Ga–Zn oxide (In:Ga:Zn = 2:1:2)", "cell": {"name": "cell 3, site 115", "atoms_with_no_defect": "In28 Ga14 Zn28 O91", "side_Å": 12.62, "film's_density_g/cm³": 6.03}, "charge": "−1", "hydrogen_is": "a hydroxyl", "atoms_within_4_Å_of_the_defect_or_described_below,_by_their_numbers_in_this_cell,_xyz_in_Å": "H 161: 0.00 0.00 0.00; O 120: 0.39 0.37 -0.81; In 2: 0.62 2.53 -0.42; In 17: -1.29 0.22 -2.29; Zn 66: -0.23 -1.64 2.15; O 105: -1.39 -1.81 -1.57; O 156: -1.28 -0.09 2.46; O 76: 1.27 1.89 1.59; Zn 59: 2.57 -1.08 -0.06; O 144: 1.81 -1.29 1.77; Zn 51: -0.46 1.69 2.40; O 112: -1.36 2.68 0.83; O 139: -2.92 0.92 -1.03; Zn 50: 2.68 0.53 1.90; O 133: -0.37 -3.26 1.01; O 115: -0.90 2.49 -2.22; O 121: 2.05 -2.75 -0.95; In 1: 0.02 -3.52 -0.98; O 148: 2.76 2.38 -0.78; O 101: 0.22 -0.33 -3.70; O 79: 3.22 -0.56 -1.88; In 21: 1.77 -1.50 -3.00; In 18: -3.29 1.75 0.84; In 3: 1.21 5.37 -0.32", "about_this_form": ["A wider search in r²SCAN has since found a lower form at this site and charge.", "In r²SCAN this form's highest filled level lies over the conduction edge or within 0.3 eV of it, so in a larger cell the band may take its electrons.", "Its H is bonded as at charge +1, and metals nearby trap the two further electrons. Except in Ga-rich films with no In, such forms nearly always lie over their site's form at +1 in HSE06, even with the Fermi level at the conduction edge.", "The film doesn't go back once this defect is undone, so its changes include a lasting rearrangement."], "nuclei": [{"nucleus": "²H of atom 161", "is": "a hydroxyl's H", "neighbours_(and_how_many_O_each_metal_has)": "nearest O at 0.968 and 2.77 Å; its O has In at 2.21 Å (5 O), In at 2.25 Å (6 O)", "C_Q_MHz": {"r²SCAN": 0.303, "LAK": 0.304, "HSE06": 0.305}, "η": {"r²SCAN": 0.01, "LAK": 0.01, "HSE06": 0.01}}, {"nucleus": "¹⁷O of atom 120", "is": "a hydroxyl's O", "neighbours_(and_how_many_O_each_metal_has)": "In at 2.21 Å (5 O), In at 2.25 Å (6 O); H at 0.968 Å", "from_the_defect_Å": 0.97, "in_the_perfect_film": "Zn at 1.95 Å (4 O), In at 2.09 Å (6 O), In at 2.20 Å (6 O)", "moved_from_there_Å": 0.23, "in_the_perfect_film_in_r²SCAN": {"C_Q_MHz": 4.9, "η": 0.47}, "C_Q_MHz": {"r²SCAN": -6.74, "LAK": -7.08, "HSE06": -6.71}, "η": {"r²SCAN": 0.11, "LAK": 0.09, "HSE06": 0.13}}, {"nucleus": "¹¹⁵In of atom 3", "is": "a metal with a share of the trapped electrons", "neighbours": "O at 2.16, 2.18, 2.32 and 2.36 Å; nearest metal In at 2.90 Å", "from_the_defect_Å": 5.51, "in_the_perfect_film": "O at 2.09, 2.11, 2.21, 2.25, 2.31 and 2.61 Å; nearest metal Zn at 3.11 Å", "moved_from_there_Å": 1.05, "s_electrons_gained_in_r²SCAN": 0.17, "in_the_perfect_film_in_r²SCAN": {"C_Q_MHz": -244, "η": 0.37}, "C_Q_MHz": {"r²SCAN": 161, "LAK": 171, "HSE06": 171}, "η": {"r²SCAN": 0.85, "LAK": 0.77, "HSE06": 0.8}}, {"nucleus": "¹¹⁵In of atom 2", "is": "a metal with a share of the trapped electrons", "neighbours": "O at 2.18, 2.21, 2.21, 2.34 and 2.36 Å; nearest metal In at 2.90 Å", "from_the_defect_Å": 2.64, "in_the_perfect_film": "O at 2.09, 2.17, 2.20, 2.22, 2.28 and 2.40 Å; nearest metal Ga at 3.00 Å", "moved_from_there_Å": 0.21, "s_electrons_gained_in_r²SCAN": 0.08, "in_the_perfect_film_in_r²SCAN": {"C_Q_MHz": 158, "η": 0.94}, "C_Q_MHz": {"r²SCAN": 143, "LAK": -155, "HSE06": 151}, "η": {"r²SCAN": 0.95, "LAK": 0.92, "HSE06": 0.99}}], "other_atoms_within_4_Å": {"columns": "the atom (and its neighbours), its distance from the defect in Å, C_Q in MHz in the perfect film in r²SCAN, the same here in r²SCAN, LAK and HSE06, and η here in r²SCAN", "rows": ["In 17 (6 O) 2.64 -85 107 106 112 0.86", "Zn 66 (4 O) 2.72 -23.8 -23.6 -23.8 -24.9 0.57", "O 105 (In2Ga) 2.77 5.73 5.88 5.52 6.09 0.11", "O 156 (Zn3) 2.78 2.92 3.11 2.81 3.29 0.35", "O 76 (InZn3) 2.78 1.09 1.64 1.56 1.65 0.59", "Zn 59 (4 O) 2.79 27.6 41.4 42.3 41.7 0.26", "O 144 (InZn3) 2.84 -3.55 -3.06 -2.85 -3.27 0.20", "Zn 51 (4 O) 2.97 -22.7 -21.5 -21.8 -22.5 0.52", "O 112 (In3Zn) 3.12 3.32 3.25 3.01 3.42 0.31", "O 139 (In3Zn) 3.23 2.88 3.56 3.29 3.78 0.28", "Zn 50 (4 O) 3.33 26.4 27.2 27.7 27.6 0.38", "O 133 (In2Zn) 3.43 4.57 5.49 5.00 5.79 0.12", "O 115 (In3Ga) 3.45 2.11 2.20 2.13 2.36 0.49", "O 121 (In2Zn2) 3.56 -3.80 -3.48 -3.34 -3.59 0.69", "In 1 (6 O) 3.65 120 -181 -179 -190 0.94", "O 148 (In2Zn, was In2GaZn) 3.72 1.10 4.79 4.48 5.01 0.14", "O 101 (In3) 3.73 5.69 6.08 5.63 6.39 0.24", "O 79 (In3Zn) 3.77 -2.14 -1.96 -1.87 -2.12 0.33", "In 21 (5 O) 3.79 -219 -210 -207 -219 0.90", "In 18 (5 O) 3.82 271 231 229 245 0.66"]}, "run_times": ["r²SCAN ground state, with core levels and field gradients, in VASP, 2 runs (161 to 162 atoms): 518 to 564 s each on 16 vCPUs (AMD EPYC, Intel Xeon).", "LAK ground state, with core levels and field gradients, in VASP (162 atoms): 1,763 s on 16 vCPUs (AMD EPYC).", "HSE06 ground state, with core levels and field gradients, in VASP (162 atoms): 2,907 s on 16 vCPUs (Intel Xeon)."]}